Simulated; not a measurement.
{"formula": "Cs2HgF4", "space_group": "I4/mmm", "property": "dielectric response", "method": {"name": "r²SCAN perturbation theory, at 0 K", "program": "dft", "known_error": "In our tests against measurements, in r²SCAN, electronic permittivities of main-group and closed-shell compounds were typically 4% too high (65 crystals), and static ones under 20 were 4% off (85, mostly measured at room temperature)."}, "notes": ["The indices and the reflectance, at normal incidence, hold well below the gap and above the vibrations, and the polarisability is by Clausius and Mossotti's relation. A single permittivity is a mean over directions, and the single index and the reflectance follow from the mean electronic permittivity. The principal indices are listed lowest first, and the birefringence is their spread.", "Tensors have x along a and y in the plane of a and b, and a Born tensor is that of the atom at its site's listed position, with a row for each direction of the field. An element's sites are numbered in the structure's order.", "The listed frequencies are harmonic, at Γ and transverse, with each degenerate set given once. Stability away from Γ wasn't calculated.", "The values leave out spin–orbit coupling.", "The remaining notes are on the crystal's structure and ground state.", "The gap of a halide in r²SCAN is typically 25 to 35% too narrow, by our tests.", "With spin–orbit coupling a gap in r²SCAN is usually too narrow, so it needn't be nearer the real one than the gap without."], "values": {"static_permittivity": 10.4, "electronic_permittivity": 2.55, "ionic_permittivity": 7.83, "refractive_index": 1.6, "principal_refractive_indices": [1.582, 1.606, 1.606], "birefringence": 0.024, "reflectance_below_the_gap": 0.053, "electronic_polarisability_Å3_per_formula_unit": 12.8, "static_permittivity_tensor": [[12.5, 0, 0], [0, 12.5, 0], [0, 0, 6.22]], "electronic_permittivity_tensor": [[2.58, 0, 0], [0, 2.58, 0], [0, 0, 2.5]], "born_charges_e": [{"site": "Cs", "mean": 1.32, "tensor": [[1.27, 0, 0], [0, 1.27, 0], [0, 0, 1.42]]}, {"site": "Hg", "mean": 2.48, "tensor": [[2.58, 0, 0], [0, 2.58, 0], [0, 0, 2.28]]}, {"site": "F1", "mean": -1.33, "tensor": [[-1.08, 0, 0], [0, -2.03, 0], [0, 0, -0.89]]}, {"site": "F2", "mean": -1.23, "tensor": [[-1.02, 0, 0], [0, -1.02, 0], [0, 0, -1.67]]}], "infrared_active_frequencies_cm-1": [54, 85, 89, 121, 161, 324, 341], "permittivity_that_each_adds": [2.33, 0.48, 1.64, 2.28, 0.48, 0.28, 0.34], "other_optical_frequencies_cm-1": [49, 86, 87, 113, 313], "highest_polar_longitudinal_frequency_cm-1": 383}, "structure": {"cell": {"a": 4.646, "c": 14.506}, "sites": [["Cs", "4e", 0, 0, 0.3569], ["Hg", "2a", 0, 0, 0], ["F", "4c", 0, 0.5, 0], ["F", "4e", 0, 0, 0.1545]], "relaxed_in": "r²SCAN", "starting_structure": "a calculated one from the Materials Project"}, "ground_state": {"method": "r²SCAN", "program": "dft", "energy_above_hull_meV_per_atom": 0, "magnetic_order": "none"}, "notes_on_the_results": {"notes": ["Of the 7.83 that the ions add to the mean permittivity, 2.33 comes from the vibration at 54 cm⁻¹ (kinetic energy 45% Cs, 34% Hg and 22% F), 2.28 from that at 121 cm⁻¹ (93% F) and 1.64 from that at 89 cm⁻¹ (77% F and 21% Hg). The polar vibrations' mean frequency, weighted by what each adds and taken over inverse squares, is 79 cm⁻¹.", "The lowest optical vibration's kinetic energy is 100% Cs, and the highest one's 95% F.", "The structure's symmetry forbids piezoelectricity."]}, "run_times": {"this_property": ["r²SCAN DFPT Γ-point phonons, permittivity and Born charges with their ground state (7 atoms, 75 k-points, further k-points of its own for the field's response): 31 s on 4 vCPUs (AMD EPYC)."]}}